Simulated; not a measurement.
{"formula": "Mg14ZnSb", "space_group": "P-6m2", "property": "orbital make-up of the electronic states", "method": {"name": "r²SCAN, with Löwdin's projections of the states", "program": "our DFT code", "known_error": "In our tests on 61 crystals, our DFT code and VASP agreed within 0.05 eV on a centre and 1 point on a share nine times in ten, but another choice of orbitals often changes a share by 10 to 60% of itself, and typically moves a centre by 0.1 eV, or by 0.3 for an early metal's d and 0.7 for a metal's p."}, "notes": ["Our DFT code projects the states on free atoms' orbitals, made orthogonal by Löwdin's method, and our own script averages over energy, so counts and shares are approximate.", "A shell's centre is the mean energy of the middle 80% of its filled states, over all its element's atoms, and its marks are the means around their 10% and 90% points. Its count includes its share of the bonds, so a formally empty shell has one too.", "In our tests against measurement (in arXiv:1505.05245 and arXiv:2007.11150), r²SCAN put the d states of Zn and Cd 1.6 to 3.2 eV too high.", "Energies are from the Fermi level, and states are counted down to −17 eV. A shell may have gaps between its marks, so its centre is a mean and needn't be a level. Weight in a distant band can pull a mark far out, and the centre too.", "Densities of states are of both spins, and are converged to about 5%, except beside narrow peaks and in dips. Those at the Fermi level are averaged over about 0.1 eV, so beside a steep edge they take in its tail.", "These states are calculated without spin–orbit coupling, which would split Sb 5p."], "caution": "Some of these results are doubtful; see the notes after them.", "values": {"filled_shells": {"Zn 3d": {"electrons_per_atom": 10.0, "centre_eV": -7.36, "lower_mark_eV": -7.4, "upper_mark_eV": -7.3}, "Sb 5s": {"electrons_per_atom": 1.9, "centre_eV": -9.78, "lower_mark_eV": -10.4, "upper_mark_eV": -4.2}, "Sb 5p": {"electrons_per_atom": 4.7, "centre_eV": -3.46, "lower_mark_eV": -5.6, "upper_mark_eV": -1.0}}, "states_at_the_fermi_level_per_eV_per_atom": 0.34, "mean_states_per_eV_per_atom_in_ranges_from_the_fermi_level": {"−1.5 to 0 eV": 0.37, "−0.3 to 0 eV": 0.36, "0 to 0.3 eV": 0.32, "0 to 1.5 eV": 0.41}, "shares_at_the_fermi_level_percent": {"Sb 5p": 6, "the rest": 94}, "states_at_the_fermi_level_per_eV_per_atom_of_its_element": {"Zn 3d": 0.005, "Sb 5s": 0.014, "Sb 5p": 0.33}}, "structure": {"cell": {"a": 6.289, "c": 10.243}, "sites": [["Mg", "2g", 0, 0, 0.2507], ["Mg", "3j", 0.8344, 0.1656, 0], ["Mg", "3k", 0.8334, 0.1666, 0.5], ["Mg", "6n", 0.4995, 0.5005, 0.2435], ["Zn", "1c", "1/3", "2/3", 0], ["Sb", "1d", "1/3", "2/3", 0.5]], "relaxed_in": "r²SCAN", "starting_structure": "a calculated one from the Alexandria database"}, "ground_state": {"method": "r²SCAN", "program": "our DFT code", "energy_above_hull_meV_per_atom": 68, "magnetic_order": "none"}, "notes_on_the_results": {"notes": ["Within 1.5 eV of the Fermi level the density of states, per eV and atom and averaged over about 0.1 eV, is highest (0.47) at the upper end of that range. Within 1.5 eV of the Fermi level it is lowest (0.31) at +0.10 eV.", "The rest of the states lies in shells that aren't named, such as most elements' outer s, or in no orbital, as between the atoms. At the Fermi level it is so large that the named shells are a poor description. Most metals' empty p shells aren't projected on, so their neighbours' counts and shares take in part of that weight.", "The remaining notes are on the crystal's structure and ground state.", "Learned potentials relaxed some other structures of this formula and put them higher, and DFT didn't calculate them, so one may still be lower."]}, "run_times": {"this_property": ["Our DFT code, r²SCAN single point with density of states (16 atoms, 196 k-points, 1,008-point k-mesh for the density of states): 26 s on 16 vCPUs (AMD EPYC)."]}}